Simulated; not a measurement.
{"formula": "Ba2Mg3H10", "space_group": "C2/m", "property": "infrared spectrum", "method": {"name": "r²SCAN, from the harmonic vibrations at Γ and the Born charges", "program": "dft", "known_error": "In our tests of r²SCAN on 200 measured infrared and Raman lines of 41 crystals, half of the frequencies were within 1.6% and nine in ten within 7%, soft ones worst, but no intensity was compared with a measurement."}, "notes": ["By symmetry, the optical modes are 24Ag + 18Bg, seen in Raman spectra alone; and 18Au + 27Bu, seen in infrared spectra alone.", "Only a few kinds of bond are examined in naming a mode's motion, so it may also stretch others.", "The lines are at their harmonic, transverse frequencies. Stability away from Γ wasn't calculated. Intensities are areas, averaged over directions and for a mole of the formula as it's written. A relative one has the largest as 100, and is null where symmetry forbids the line. Brackets give the direction of the field that is absorbed. Only the main shares of the kinetic energy are given.", "The remaining notes are on the crystal's structure and ground state.", "The gap in r²SCAN is typically 20 to 30% too narrow, by our tests."], "caution": "Some of these results are doubtful; see the notes after them.", "values": {"infrared_active_lines": 45, "strongest_line_cm-1": 628, "its_intensity_km_per_mol": 5264, "total_intensity_km_per_mol": 31863, "highest_polar_longitudinal_frequency_cm-1": 1412, "lines": [{"frequency_cm-1": 74, "symmetry": "Ag", "relative_intensity": null, "raman_active": true, "kinetic_energy": "Ba 97%"}, {"frequency_cm-1": 75, "symmetry": "Bg", "relative_intensity": null, "raman_active": true, "kinetic_energy": "Ba 95%"}, {"frequency_cm-1": 77, "symmetry": "Ag", "relative_intensity": null, "raman_active": true, "kinetic_energy": "Ba 98%"}, {"frequency_cm-1": 77, "symmetry": "Au (∥ b)", "relative_intensity": 0, "raman_active": false, "kinetic_energy": "Ba 98%"}, {"frequency_cm-1": 80, "symmetry": "Bu (⊥ b)", "relative_intensity": 0, "raman_active": false, "kinetic_energy": "Ba 96%"}, {"frequency_cm-1": 87, "symmetry": "Bg", "relative_intensity": null, "raman_active": true, "kinetic_energy": "Ba 98%"}, {"frequency_cm-1": 91, "symmetry": "Bu (⊥ b)", "relative_intensity": 0, "raman_active": false, "kinetic_energy": "Ba 85%"}, {"frequency_cm-1": 97, "symmetry": "Ag", "relative_intensity": null, "raman_active": true, "kinetic_energy": "Ba 97%"}, {"frequency_cm-1": 112, "symmetry": "Ag", "relative_intensity": null, "raman_active": true, "kinetic_energy": "Ba 97%"}, {"frequency_cm-1": 129, "symmetry": "Au (∥ b)", "relative_intensity": 1, "raman_active": false, "kinetic_energy": "Mg 80%"}, {"frequency_cm-1": 136, "symmetry": "Bu (⊥ b)", "relative_intensity": 1, "raman_active": false, "kinetic_energy": "Mg 76%, Ba 18%"}, {"frequency_cm-1": 140, "symmetry": "Bu (⊥ b)", "relative_intensity": 0, "raman_active": false, "kinetic_energy": "Mg 69%, Ba 28%"}, {"frequency_cm-1": 179, "symmetry": "Bg", "relative_intensity": null, "raman_active": true, "kinetic_energy": "Mg 95%"}, {"frequency_cm-1": 183, "symmetry": "Bu (⊥ b)", "relative_intensity": 4, "raman_active": false, "kinetic_energy": "Mg 80%"}, {"frequency_cm-1": 195, "symmetry": "Au (∥ b)", "relative_intensity": 8, "raman_active": false, "kinetic_energy": "Mg 79%"}, {"frequency_cm-1": 200, "symmetry": "Bu (⊥ b)", "relative_intensity": 1, "raman_active": false, "kinetic_energy": "Mg 88%"}, {"frequency_cm-1": 202, "symmetry": "Ag", "relative_intensity": null, "raman_active": true, "kinetic_energy": "Mg 94%"}, {"frequency_cm-1": 218, "symmetry": "Bg", "relative_intensity": null, "raman_active": true, "kinetic_energy": "Mg 97%"}, {"frequency_cm-1": 228, "symmetry": "Bg", "relative_intensity": null, "raman_active": true, "kinetic_energy": "Mg 95%"}, {"frequency_cm-1": 231, "symmetry": "Au (∥ b)", "relative_intensity": 0, "raman_active": false, "kinetic_energy": "Mg 91%"}, {"frequency_cm-1": 238, "symmetry": "Ag", "relative_intensity": null, "raman_active": true, "kinetic_energy": "Mg 92%"}, {"frequency_cm-1": 240, "symmetry": "Bu (⊥ b)", "relative_intensity": 1, "raman_active": false, "kinetic_energy": "Mg 96%"}, {"frequency_cm-1": 247, "symmetry": "Ag", "relative_intensity": null, "raman_active": true, "kinetic_energy": "Mg 95%"}, {"frequency_cm-1": 249, "symmetry": "Bu (⊥ b)", "relative_intensity": 0, "raman_active": false, "kinetic_energy": "Mg 92%"}, {"frequency_cm-1": 273, "symmetry": "Bg", "relative_intensity": null, "raman_active": true, "kinetic_energy": "Mg 92%"}, {"frequency_cm-1": 285, "symmetry": "Ag", "relative_intensity": null, "raman_active": true, "kinetic_energy": "Mg 97%"}, {"frequency_cm-1": 385, "symmetry": "Ag", "relative_intensity": null, "raman_active": true, "kinetic_energy": "Mg 99%"}, {"frequency_cm-1": 390, "symmetry": "Au (∥ b)", "relative_intensity": 0, "raman_active": false, "kinetic_energy": "H 97%"}, {"frequency_cm-1": 457, "symmetry": "Au (∥ b)", "relative_intensity": 27, "raman_active": false, "kinetic_energy": "H 91%"}, {"frequency_cm-1": 489, "symmetry": "Bu (⊥ b)", "relative_intensity": 20, "raman_active": false, "kinetic_energy": "H 92%"}, {"frequency_cm-1": 524, "symmetry": "Ag", "relative_intensity": null, "raman_active": true, "kinetic_energy": "H 96%"}, {"frequency_cm-1": 552, "symmetry": "Bg", "relative_intensity": null, "raman_active": true, "kinetic_energy": "H 99%"}, {"frequency_cm-1": 569, "symmetry": "Bu (⊥ b)", "relative_intensity": 46, "raman_active": false, "kinetic_energy": "H 93%"}, {"frequency_cm-1": 579, "symmetry": "Au (∥ b)", "relative_intensity": 67, "raman_active": false, "kinetic_energy": "H 95%"}, {"frequency_cm-1": 592, "symmetry": "Bg", "relative_intensity": null, "raman_active": true, "kinetic_energy": "H 96%"}, {"frequency_cm-1": 603, "symmetry": "Bu (⊥ b)", "relative_intensity": 90, "raman_active": false, "kinetic_energy": "H 96%"}, {"frequency_cm-1": 628, "symmetry": "Bu (⊥ b)", "relative_intensity": 100, "raman_active": false, "kinetic_energy": "H 95%"}, {"frequency_cm-1": 636, "symmetry": "Ag", "relative_intensity": null, "raman_active": true, "kinetic_energy": "H 99%"}, {"frequency_cm-1": 660, "symmetry": "Ag", "relative_intensity": null, "raman_active": true, "kinetic_energy": "H 100%"}, {"frequency_cm-1": 662, "symmetry": "Bu (⊥ b)", "relative_intensity": 4, "raman_active": false, "kinetic_energy": "H 99%"}, {"frequency_cm-1": 663, "symmetry": "Bg", "relative_intensity": null, "raman_active": true, "kinetic_energy": "H 98%"}, {"frequency_cm-1": 680, "symmetry": "Au (∥ b)", "relative_intensity": 5, "raman_active": false, "kinetic_energy": "H 100%"}, {"frequency_cm-1": 697, "symmetry": "Ag", "relative_intensity": null, "raman_active": true, "kinetic_energy": "H 99%"}, {"frequency_cm-1": 707, "symmetry": "Au (∥ b)", "relative_intensity": 2, "raman_active": false, "kinetic_energy": "H 100%"}, {"frequency_cm-1": 715, "symmetry": "Bu (⊥ b)", "relative_intensity": 40, "raman_active": false, "kinetic_energy": "H 98%"}, {"frequency_cm-1": 725, "symmetry": "Bg", "relative_intensity": null, "raman_active": true, "kinetic_energy": "H 100%"}, {"frequency_cm-1": 752, "symmetry": "Bg", "relative_intensity": null, "raman_active": true, "kinetic_energy": "H 99%"}, {"frequency_cm-1": 764, "symmetry": "Au (∥ b)", "relative_intensity": 0, "raman_active": false, "kinetic_energy": "H 100%"}, {"frequency_cm-1": 772, "symmetry": "Bu (⊥ b)", "relative_intensity": 8, "raman_active": false, "kinetic_energy": "H 99%"}, {"frequency_cm-1": 774, "symmetry": "Ag", "relative_intensity": null, "raman_active": true, "kinetic_energy": "H 99%"}, {"frequency_cm-1": 787, "symmetry": "Bg", "relative_intensity": null, "raman_active": true, "kinetic_energy": "H 99%"}, {"frequency_cm-1": 790, "symmetry": "Ag", "relative_intensity": null, "raman_active": true, "kinetic_energy": "H 99%"}, {"frequency_cm-1": 803, "symmetry": "Au (∥ b)", "relative_intensity": 49, "raman_active": false, "kinetic_energy": "H 97%"}, {"frequency_cm-1": 836, "symmetry": "Bu (⊥ b)", "relative_intensity": 0, "raman_active": false, "kinetic_energy": "H 99%"}, {"frequency_cm-1": 838, "symmetry": "Au (∥ b)", "relative_intensity": 6, "raman_active": false, "kinetic_energy": "H 98%"}, {"frequency_cm-1": 855, "symmetry": "Au (∥ b)", "relative_intensity": 13, "raman_active": false, "kinetic_energy": "H 99%", "motion": "stretches Mg–H"}, {"frequency_cm-1": 866, "symmetry": "Bu (⊥ b)", "relative_intensity": 3, "raman_active": false, "kinetic_energy": "H 98%"}, {"frequency_cm-1": 874, "symmetry": "Bg", "relative_intensity": null, "raman_active": true, "kinetic_energy": "H 98%"}, {"frequency_cm-1": 892, "symmetry": "Bu (⊥ b)", "relative_intensity": 4, "raman_active": false, "kinetic_energy": "H 99%"}, {"frequency_cm-1": 927, "symmetry": "Bg", "relative_intensity": null, "raman_active": true, "kinetic_energy": "H 100%", "motion": "stretches Mg–H"}, {"frequency_cm-1": 942, "symmetry": "Ag", "relative_intensity": null, "raman_active": true, "kinetic_energy": "H 99%"}, {"frequency_cm-1": 944, "symmetry": "Bu (⊥ b)", "relative_intensity": 1, "raman_active": false, "kinetic_energy": "H 98%", "motion": "stretches Mg–H"}, {"frequency_cm-1": 965, "symmetry": "Ag", "relative_intensity": null, "raman_active": true, "kinetic_energy": "H 99%"}, {"frequency_cm-1": 966, "symmetry": "Bu (⊥ b)", "relative_intensity": 0, "raman_active": false, "kinetic_energy": "H 98%", "motion": "stretches Mg–H"}, {"frequency_cm-1": 976, "symmetry": "Au (∥ b)", "relative_intensity": 9, "raman_active": false, "kinetic_energy": "H 97%", "motion": "stretches Mg–H"}, {"frequency_cm-1": 990, "symmetry": "Bg", "relative_intensity": null, "raman_active": true, "kinetic_energy": "H 100%", "motion": "stretches Mg–H"}, {"frequency_cm-1": 1036, "symmetry": "Bu (⊥ b)", "relative_intensity": 4, "raman_active": false, "kinetic_energy": "H 100%", "motion": "stretches Mg–H"}, {"frequency_cm-1": 1063, "symmetry": "Ag", "relative_intensity": null, "raman_active": true, "kinetic_energy": "H 98%", "motion": "stretches Mg–H"}, {"frequency_cm-1": 1070, "symmetry": "Bu (⊥ b)", "relative_intensity": 8, "raman_active": false, "kinetic_energy": "H 99%", "motion": "stretches Mg–H"}, {"frequency_cm-1": 1074, "symmetry": "Au (∥ b)", "relative_intensity": 1, "raman_active": false, "kinetic_energy": "H 100%", "motion": "stretches Mg–H"}, {"frequency_cm-1": 1102, "symmetry": "Ag", "relative_intensity": null, "raman_active": true, "kinetic_energy": "H 100%", "motion": "stretches Mg–H"}, {"frequency_cm-1": 1141, "symmetry": "Bg", "relative_intensity": null, "raman_active": true, "kinetic_energy": "H 99%", "motion": "stretches Mg–H"}, {"frequency_cm-1": 1143, "symmetry": "Bu (⊥ b)", "relative_intensity": 10, "raman_active": false, "kinetic_energy": "H 98%", "motion": "stretches Mg–H"}, {"frequency_cm-1": 1146, "symmetry": "Ag", "relative_intensity": null, "raman_active": true, "kinetic_energy": "H 100%", "motion": "stretches Mg–H"}, {"frequency_cm-1": 1149, "symmetry": "Au (∥ b)", "relative_intensity": 5, "raman_active": false, "kinetic_energy": "H 99%", "motion": "stretches Mg–H"}, {"frequency_cm-1": 1167, "symmetry": "Bu (⊥ b)", "relative_intensity": 21, "raman_active": false, "kinetic_energy": "H 98%", "motion": "stretches Mg–H"}, {"frequency_cm-1": 1173, "symmetry": "Ag", "relative_intensity": null, "raman_active": true, "kinetic_energy": "H 100%", "motion": "stretches Mg–H"}, {"frequency_cm-1": 1177, "symmetry": "Au (∥ b)", "relative_intensity": 11, "raman_active": false, "kinetic_energy": "H 100%", "motion": "stretches Mg–H"}, {"frequency_cm-1": 1191, "symmetry": "Bg", "relative_intensity": null, "raman_active": true, "kinetic_energy": "H 99%", "motion": "stretches Mg–H"}, {"frequency_cm-1": 1224, "symmetry": "Bu (⊥ b)", "relative_intensity": 18, "raman_active": false, "kinetic_energy": "H 99%", "motion": "stretches Mg–H"}, {"frequency_cm-1": 1286, "symmetry": "Ag", "relative_intensity": null, "raman_active": true, "kinetic_energy": "H 99%", "motion": "stretches Mg–H"}, {"frequency_cm-1": 1313, "symmetry": "Bg", "relative_intensity": null, "raman_active": true, "kinetic_energy": "H 99%", "motion": "stretches Mg–H"}, {"frequency_cm-1": 1321, "symmetry": "Bu (⊥ b)", "relative_intensity": 1, "raman_active": false, "kinetic_energy": "H 100%", "motion": "stretches Mg–H"}, {"frequency_cm-1": 1359, "symmetry": "Au (∥ b)", "relative_intensity": 3, "raman_active": false, "kinetic_energy": "H 99%", "motion": "stretches Mg–H"}, {"frequency_cm-1": 1370, "symmetry": "Ag", "relative_intensity": null, "raman_active": true, "kinetic_energy": "H 100%", "motion": "stretches Mg–H"}, {"frequency_cm-1": 1394, "symmetry": "Bu (⊥ b)", "relative_intensity": 7, "raman_active": false, "kinetic_energy": "H 99%", "motion": "stretches Mg–H"}, {"frequency_cm-1": 1418, "symmetry": "Ag", "relative_intensity": null, "raman_active": true, "kinetic_energy": "H 99%", "motion": "stretches Mg–H"}]}, "structure": {"cell": {"a": 17.936, "b": 5.835, "c": 7.836, "beta": 111.92}, "sites": [["Ba", "4i", 0.1149, 0, 0.7238], ["Ba", "4i", 0.215, 0, 0.3064], ["Mg", "4g", 0, 0.2457, 0], ["Mg", "4i", 0.3266, 0, 0.988], ["Mg", "4i", 0.4268, 0, 0.5547], ["H", "4e", 0.25, 0.25, 0], ["H", "4h", 0, 0.2811, 0.5], ["H", "4i", 0.0226, 0, 0.1804], ["H", "4i", 0.2671, 0, 0.7265], ["H", "4i", 0.3651, 0, 0.2552], ["H", "4i", 0.4771, 0, 0.8231], ["H", "8j", 0.1097, 0.2405, 0.0177], ["H", "8j", 0.1502, 0.2639, 0.4847]], "relaxed_in": "r²SCAN", "starting_structure": "a calculated one from the Materials Project"}, "ground_state": {"method": "r²SCAN", "program": "dft", "energy_above_hull_meV_per_atom": 0, "magnetic_order": "none"}, "notes_on_the_results": {"notes": ["The second strongest line, at 603 cm⁻¹, is 90% as strong as the strongest, so a small error could make them change places.", "The Born charges, as means over directions and each element's atoms, are 2.38 for Ba, 1.81 for Mg and −1.02 for H."]}, "run_times": {"this_property": ["r²SCAN DFPT Γ-point phonons, permittivity and Born charges with their ground state (30 atoms, 24 k-points, further k-points of its own for the field's response): 46 s on 16 vCPUs (AMD EPYC)."]}}